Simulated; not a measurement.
{"formula": "BaNbAs", "space_group": "P4/nmm", "property": "relaxed structure and formation energy", "method": {"name": "r²SCAN+rVV10", "program": "dft", "known_error": "On layered crystals in our tests, it missed measured formation enthalpies by 0.08 eV per atom and volumes by 1.9% on average. Its competing phases and elements may have used any of our builds. Put on one zero, their energies agreed within 0.13 meV per atom in nine of ten, but about one magnetic run in fifty ended in another state."}, "notes": ["A learned potential took the relaxation's first steps, and DFT finished it. No distortion of lower symmetry was looked for, except any that an order of spins or orbitals brings, so the crystal may be unstable against one.", "The hull is built from a list of measured and predicted phases of these elements, in the same method. Most of those were relaxed by a learned potential and then loosely by DFT, which in a few left the potential's cell as it was.", "In our tests the cohesive energies of 22 transition metals missed by 0.4 eV per atom on average, and a compound carries its elements' errors in proportion.", "The states at the Fermi level are averaged over about 0.1 eV.", "The formation energy is relative to bcc Ba, bcc Nb and grey As.", "Our list of phases has no other structure of this formula, so none was compared."], "values": {"formation_energy_eV_per_atom": -0.879, "energy_above_hull_meV_per_atom": 107, "cohesive_energy_eV_per_atom": 4.9, "band_gap_eV": 0.0, "states_at_fermi_level_per_eV_per_atom": 0.27, "unenhanced_sommerfeld_coefficient_mJ_per_K2_per_mol_of_atoms": 0.64, "density_g_per_cm3": 5.61, "volume_Å3_per_atom": 30.11, "magnetic_order": "none", "dimensions_of_bonding": 2, "is_polar": false, "nearest_neighbours_Å": {"Nb–As": 2.7, "Ba–As": 3.25}, "neighbours": {"Ba": "4 As at 3.25 Å [BaAs₄, all to one side, with angles of 77 and 123°]", "Nb": "4 As at 2.70 Å and 4 Nb at 2.86 Å [NbAs₄ tetrahedron, angles 97 to 116°]", "As": "4 Nb at 2.70 Å and 4 Ba at 3.25 Å [AsNb₄Ba₄ square antiprism]"}, "shortest_distances_of_other_pairs_Å": {"Ba–Nb": 3.91}, "lowest_mixture_of_other_formulas": [{"formula": "Ba3As2", "space_group": "I-42d", "share_of_atoms": 0.556, "formation_energy_eV_per_atom": -1.353, "structure_is_by_analogy": true}, {"formula": "Nb3As", "space_group": "P4_2/n", "share_of_atoms": 0.444, "formation_energy_eV_per_atom": -0.525, "structure_is_from": "the Materials Project"}], "energy_above_that_mixture_meV_per_atom": 107}, "structure": {"origin_choice": 2, "cell": {"a": 4.039, "c": 11.071}, "sites": [["Ba", "2c", 0.25, 0.25, 0.3024], ["Nb", "2a", 0.75, 0.25, 0], ["As", "2c", 0.25, 0.25, 0.8385]], "relaxed_in": "r²SCAN+rVV10", "before_relaxation": {"source": "a calculated one from the Alexandria database", "space_group": "P4/nmm", "origin_choice": 2, "cell": {"a": 4.079, "c": 10.998}, "sites": [["Ba", "2c", 0.25, 0.25, 0.3053], ["Nb", "2a", 0.75, 0.25, 0], ["As", "2c", 0.25, 0.25, 0.8369]]}}, "notes_on_the_results": {"notes": ["Through its 4 As, Ba shares edges with 4 Ba and 4 Nb, and corners with 4 Ba (Ba–As–Ba 123°) and 8 Nb. Through its 4 As, Nb shares edges with 4 Ba and 4 Nb, and corners with 8 Ba and 4 Nb (Nb–As–Nb 97°).", "The strongest bonds, judged by their lengths, form layers, and the shortest contact between those is Ba–Ba at 5.22 Å.", "No lower state came from starting with parallel spins.", "It has no gap, as the valence and conduction bands overlap, by at least 0.54 eV."]}, "run_times": {"relaxation_and_ground_state": ["The learned potential PET-MAD, first guess at the structure, which DFT may not use (6 atoms): 10 s on 4 vCPUs (Intel Xeon).", "r²SCAN+rVV10 single point, 4 runs (6 atoms): from 5 s (196 k-points, light settings) to 15 s (196 k-points, spin-polarised, light settings) on 4 vCPUs, summing to 40 s.", "r²SCAN+rVV10 relaxation (6 atoms, 200 k-points, 5 steps): 9 s on 4 vCPUs (AMD EPYC).", "r²SCAN+rVV10 relaxation (6 atoms, 486 k-points, 5 steps): 16 s on 16 vCPUs (AMD EPYC).", "r²SCAN+rVV10 single point with band energies, 2 runs (6 atoms, 256 k-points): 6 s (bands at 126 k-points) and 14 s (bands at 405 k-points) on 16 vCPUs (AMD EPYC).", "r²SCAN+rVV10 single point with band energies, 2 runs (6 atoms, 256 k-points): 7 s (bands at 20 k-points) and 7 s (bands at 15 k-points) on 4 vCPUs (AMD EPYC).", "Together these used 14 vCPU-minutes."]}}